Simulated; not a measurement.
{"formula": "CoPdSe4", "space_group": "P2_1/c", "property": "plasma frequency and Fermi velocity", "method": {"name": "r²SCAN", "program": "The DFT code and BoltzTraP2 26.3.1", "known_error": "In our tests on 28 metals, its plasma frequencies missed the measured ones by 13% in the median and were mostly too high, most of all in the magnets Fe and FeSn, at 1.7 and 2.6 times the measured."}, "notes": ["BoltzTraP2 interpolated the bands from 5296 irreducible k-points. The sums over the Fermi surface are at 300 K, without spin–orbit coupling. The plasma frequency is Drude's, unscreened. All electrons are taken to have one mean free path λ, which isn't calculated. Correlations that make electrons heavier are left out.", "These are the figures of the magnetic order that is given, and can change much with that order.", "The remaining notes are on the crystal's structure and ground state.", "Without a U, r²SCAN can turn an insulating sulfide or selenide with moments into a metal, as r²SCAN did GaV₄S₈ in our tests, though most such metals had no gap in HSE06 either.", "r²SCAN can give a metal moments that are too large, or that the real one lacks, and can choose the wrong order."], "caution": "The crystal's structure or ground state is in some doubt; see the notes after the results.", "structure": {"cell": {"a": 6.012, "b": 6.114, "c": 6.131, "beta": 89.84}, "sites": [["Co", "2a", 0, 0, 0], ["Pd", "2d", 0.5, 0, 0.5], ["Se", "4e", 0.106, 0.1191, 0.6178], ["Se", "4e", 0.3757, 0.6088, 0.6075]], "relaxed_in": "r²SCAN", "starting_structure": "a calculated one, made by putting other elements into a structure from the Materials Project or the Crystallography Open Database and relaxing it with the learned potential PET-OMat"}, "values": {"plasma_frequency_eV": 2.68, "rms_fermi_velocity_1e5_m_per_s": 3.42, "resistivity_times_mean_free_path_1e-16_ohm_m2": 26.0, "lowest_plasma_frequency_eV": 2.49, "highest_plasma_frequency_eV": 2.85, "resistivity_times_mean_free_path_along_best_axis_1e-16_ohm_m2": 23.2, "resistivity_times_mean_free_path_along_worst_axis_1e-16_ohm_m2": 29.2, "spin_polarisation_of_current_percent": 47}, "ground_state": {"method": "r²SCAN", "program": "dft", "energy_above_hull_meV_per_atom": 45, "magnetic_order": "ferromagnetic", "kind_of_order_is_decided_in_this_method": false}, "notes_on_the_results": {"notes": ["The plasma frequency is 2.85 eV along [101], 2.69 along b and 2.49 at 2° from [10−1], with a root mean square of 2.68.", "The resistivity times λ is 23.2 × 10⁻¹⁶ Ω m² at 7° from [101], 26.3 along b and 29.2 at 5° from [10−1], with a harmonic mean of 26.0.", "The mean plasma frequency is 2.30 eV for the majority spin and 1.38 eV for the minority spin, which add in squares. In these sums the two spins have 0.30 and 0.14 states per eV and atom, with root-mean-square velocities of 3.57 and 3.09 × 10⁵ m/s. With one relaxation time, the current's spin polarisation is 47%, in favour of the majority spin.", "The remaining notes are on the crystal's structure and ground state.", "The magnetic order is undecided, since the lowest states are too close to rank with confidence."]}, "run_times": {"this_property": ["r²SCAN single point with band energies, 21 runs (12 atoms, 392 k-points, spin-polarised): from 36 s (bands at 102 k-points) to 3.4 min (bands at 452 k-points) on 16 vCPUs, summing to 33 min.", "BoltzTraP2, band interpolation and Boltzmann transport, 4 runs (12 atoms, 10 bands): from 4 s (102 irreducible k-points) to 18 s (1,808 irreducible k-points) on 4 vCPUs (AMD EPYC), summing to 33 s.", "BoltzTraP2, band interpolation and Boltzmann transport (12 atoms, 10 bands, 5,296 irreducible k-points): 58 s on 32 vCPUs (AMD EPYC).", "Together these used 9.3 vCPU-hours."]}}